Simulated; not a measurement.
{"formula": "ZrPtAl", "space_group": "P-62m", "property": "optical response and colour of a metal", "method": {"name": "r²SCAN", "program": "dft", "known_error": "In our tests on 21 metals, its reflectance near 633 nm missed the measured one by 4 percentage points in the median, but by 19 to 28 in copper, TiN and AuAl₂, and in an earlier test by 38 in VN."}, "notes": ["The spectrum is that of independent particles, without local fields or spin–orbit coupling. The free electrons' damping isn't calculated, but taken as 0.1 eV. The transitions between bands are smeared by 0.1 eV, and their lifetimes, which would smooth peaks and dips, are left out.", "A reflectance is a flat surface's at normal incidence, and the colour is that of its mirror reflection in daylight. They and ε are means over polarisations. The film is free-standing and has that mean ε, and the sunlight is AM1.5G. The sphere is far smaller than the wavelength, and a value for a range is a mean over photon energy. The dip is the lowest clear local minimum from 390 to 750 nm, and its place is only rough.", "The lowest plasmon is taken as the first energy at which ε₁ rises through zero with an ε₂ under 2, or under 5 if that zero is sharp. The strongest peak of energy loss can lie far higher. Over 8 eV ε₁ often grazes zero, so the plasmon can be many eV wide, and another zero could have counted. Its energy hasn't been tested against measurement."], "structure": {"cell": {"a": 6.799, "c": 3.986}, "sites": [["Zr", "3f", 0.4145, 0, 0], ["Pt", "1a", 0, 0, 0], ["Pt", "2d", "1/3", "2/3", 0.5], ["Al", "3g", 0.7523, 0, 0.5]], "relaxed_in": "r²SCAN", "starting_structure": "a calculated one from the Materials Project"}, "values": {"unscreened_plasma_energy_of_free_electrons_eV": 3.26, "least_unscreened_plasma_energy_over_polarisations_eV": 2.4, "polarisation_of_plasmon_and_onset": "along c", "lowest_plasmon_eV": 16.92, "interband_onset_eV": null, "reflectance_percent": {"450 nm": 55, "550 nm": 52, "633 nm": 54, "650 nm": 54}, "permittivity_at_633_nm": {"ε1": 2.9, "ε2": 24}, "dip_in_reflectance": {"wavelength_nm": 550, "reflectance_percent": 52}, "interband_ε2": {"0.5 eV": 60, "0.75 eV": 37, "1 eV": 27, "1.25 eV": 29, "1.5 eV": 29, "2 eV": 23, "3 eV": 13, "5 eV": 9.6}, "colour_CIELAB": {"L*": 78, "a*": 1, "b*": -2, "C*": 2}, "sunlight_absorbed_by_an_opaque_piece_percent": 43, "daylight_through_a_10_nm_film_percent": 20, "width_of_hyperbolic_range_eV": 0.0, "absorption_of_a_small_sphere_in_water_um2_per_um3": {"400 to 700 nm": 14, "700 to 1350 nm": 4.7}, "mean_interband_ε2_from_800_to_2500_nm": 33}, "ground_state": {"method": "r²SCAN", "program": "dft", "energy_above_hull_meV_per_atom": 0, "magnetic_order": "none"}, "notes_on_the_results": {"notes": ["The free electrons' plasma energy is 3.26 eV (2.4 across c and 4.5 along c). The plasmon is given for light polarised along c, where the crystal conducts best. That polarisation's ε₁ first rises through zero at 1.25 eV, but with an ε₂ of 19 that is too damped to count as a plasmon. The lowest zero that is sharp, or has little loss, is the plasmon at 16.92 eV.", "Up to 8 eV, the mean ε₂ of the transitions between bands has a local peak of 11 at 4.6 eV. For light polarised along c, the ε₂ of the transitions between bands is already over 1 at 0.3 eV, the lowest energy that is looked at, so no onset is given. A clear window, in which it stays under 1 just above the plasmon, is looked for only where the plasmon lies under 5 eV.", "At 633 nm, by axis, ε is 4.2 + 29i across c and 0.37 + 13i along c. Depending on the polarisation, it reflects 58% across c and 46% along c, a contrast of 11 points by the unrounded values.", "Between 0.5 and 5 eV, a small sphere of it in water absorbs with its most prominent peak at 4.00 eV, where its cross-section for each volume is 42 μm² per μm³ and ε is −0.08 + 7.4i for the polarisation that absorbs most. The sphere's plasmon needs ε₁ near −3.5 and a small ε₂.", "From 2.81 eV to 4.00 eV, ε₁ is negative for one polarisation and positive for another, and that is the widest of several such stretches. But to count as hyperbolic it has to be larger in size than ε₂ in both, and no such range is 0.05 eV wide. Within that stretch it comes nearest at 3.62 eV, where ε is −2.1 + 10i across c and 2.7 + 12i along c."]}, "run_times": {"this_property": ["r²SCAN single point with independent-particle optics (9 atoms, 539 k-points, 78 empty bands): 50 min on 4 vCPUs (AMD EPYC)."]}}